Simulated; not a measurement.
{"formula": "Ta2TeS3", "space_group": "Imm2", "property": "optical response and colour of a metal", "method": {"name": "r²SCAN+rVV10", "program": "dft", "known_error": "In our tests on 21 metals, its reflectance near 633 nm missed the measured one by 4 percentage points in the median, but by 19 to 28 in copper, TiN and AuAl₂, and in an earlier test by 38 in VN."}, "notes": ["The spectrum is that of independent particles, without local fields or spin–orbit coupling. The free electrons' damping isn't calculated, but taken as 0.1 eV. The transitions between bands are smeared by 0.1 eV, and their lifetimes, which would smooth peaks and dips, are left out.", "A reflectance is a flat surface's at normal incidence, and the colour is that of its mirror reflection in daylight. They and ε are means over polarisations. The film is free-standing and has that mean ε, and the sunlight is AM1.5G. The sphere is far smaller than the wavelength, and a value for a range is a mean over photon energy. The dip is the lowest clear local minimum from 390 to 750 nm, and its place is only rough.", "Local fields would change ε most for light polarised perpendicular to its layers.", "The lowest plasmon is taken as the first energy at which ε₁ rises through zero with an ε₂ under 2, or under 5 if that zero is sharp. The strongest peak of energy loss can lie far higher. Over 8 eV ε₁ often grazes zero, so the plasmon can be many eV wide, and another zero could have counted. Its energy hasn't been tested against measurement."], "structure": {"cell": {"a": 3.366, "b": 26.246, "c": 5.881}, "sites": [["Ta", "2a", 0, 0, 0], ["Ta", "2b", 0, 0.5, 0.0178], ["Ta", "4d", 0, 0.2506, 0.0116], ["Te", "4d", 0, 0.3267, 0.6814], ["S", "4d", 0, 0.0574, 0.3396], ["S", "4d", 0, 0.1944, 0.678], ["S", "4d", 0, 0.4405, 0.3426]], "relaxed_in": "r²SCAN+rVV10", "starting_structure": "a calculated one, made by putting other elements into a structure from the Materials Project or the Crystallography Open Database and relaxing it with the learned potential PET-OMat"}, "values": {"unscreened_plasma_energy_of_free_electrons_eV": 2.36, "least_unscreened_plasma_energy_over_polarisations_eV": 0.63, "polarisation_of_plasmon_and_onset": "along c", "lowest_plasmon_eV": 20.82, "interband_onset_eV": null, "reflectance_percent": {"450 nm": 29, "550 nm": 28, "633 nm": 22, "650 nm": 21}, "permittivity_at_633_nm": {"ε1": 7.0, "ε2": 2.1}, "dip_in_reflectance": {"wavelength_nm": 670, "reflectance_percent": 21}, "interband_ε2": {"0.5 eV": 9.8, "0.75 eV": 11, "1 eV": 10, "1.25 eV": 5.2, "1.5 eV": 3.2, "2 eV": 1.9, "3 eV": 5.5, "5 eV": 11}, "colour_CIELAB": {"L*": 59, "a*": -7, "b*": -3, "C*": 8}, "sunlight_absorbed_by_an_opaque_piece_percent": 69, "daylight_through_a_10_nm_film_percent": 63, "width_of_hyperbolic_range_eV": 0.51, "absorption_of_a_small_sphere_in_water_um2_per_um3": {"400 to 700 nm": 5.8, "700 to 1350 nm": 9.6}, "mean_interband_ε2_from_800_to_2500_nm": 7.9}, "ground_state": {"method": "r²SCAN+rVV10", "program": "dft", "energy_above_hull_meV_per_atom": 66, "magnetic_order": "none"}, "notes_on_the_results": {"notes": ["The free electrons' plasma energy is 2.36 eV (2.7 along a, 0.6 along b and 3.1 along c). The plasmon is given for light polarised along c, where the crystal conducts best. That polarisation's ε₁ first rises through zero at 1.16 eV, but with an ε₂ of 3.9 that is too damped to count as a plasmon. With such a loss a zero counts only if its width is under a fifth of its energy, and this one's width is 0.65 eV. The lowest zero that is sharp, or has little loss, is the plasmon at 20.82 eV.", "Up to 8 eV, the mean ε₂ of the transitions between bands has a local peak of 11 at 5.0 eV. For light polarised along c, the ε₂ of the transitions between bands is already over 1 at 0.3 eV, the lowest energy that is looked at, so no onset is given. A clear window, in which it stays under 1 just above the plasmon, is looked for only where the plasmon lies under 5 eV.", "At 633 nm, depending on the polarisation, it reflects 20% along a, 22% along b and 24% along c, a contrast of 4 points.", "Between 0.5 and 5 eV, a small sphere of it in water absorbs with its most prominent peak at 1.20 eV, where its cross-section for each volume is 12 μm² per μm³ and ε is 0.51 + 3.6i for the polarisation that absorbs most. By 5 eV that cross-section has risen further, to 30. The sphere's plasmon needs ε₁ near −3.5 and a small ε₂.", "From 0.36 eV to 0.87 eV the crystal is hyperbolic: ε₁ is negative for one polarisation and positive for another, and in both larger in size than ε₂. The loss matters least at 0.45 eV, where ε is −29 + 27i along a, 9.5 + 4.1i along b and −43 + 19i along c. Its lower end is set by the positive ε₁, and just beyond it ε is 6.5 + 7.0i along b. Its upper end is set by the negative ε₁, and just beyond it ε is −5.3 + 5.4i along c."]}, "run_times": {"this_property": ["r²SCAN+rVV10 single point with independent-particle optics (12 atoms, 240 k-points, 120-point k-mesh for the optics, 156 bands, k·p interpolation between the k-points): 46 s on 16 vCPUs (AMD EPYC)."]}}